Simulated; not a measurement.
{"formula": "Ba3SbO", "space_group": "Pm-3m", "property": "orbital make-up of the electronic states", "method": {"name": "r²SCAN+rVV10, with Löwdin's projections of the states", "program": "our DFT code", "known_error": "In our tests on 61 crystals, our DFT code and VASP agreed within 0.05 eV on a centre and 1 point on a share nine times in ten, but another choice of orbitals often changes a share by 10 to 60% of itself, and typically moves a centre by 0.1 eV, or by 0.3 for an early metal's d and 0.7 for a metal's p."}, "notes": ["Our DFT code projects the states on free atoms' orbitals, made orthogonal by Löwdin's method, and our own script averages over energy, so counts and shares are approximate.", "A shell's centre is the mean energy of the middle 80% of its filled states, over all its element's atoms, and its marks are the means around their 10% and 90% points. Its count includes its share of the bonds, so a formally empty shell has one too.", "What a shell has below the lowest energy that is counted, as in the 2s bands of N, O and F, is left out, so its count can be short.", "Energies are from the Fermi level, and states are counted down to −12 eV, or −17 for Ba 5p and Sb 5s. A shell may have gaps between its marks, so its centre is a mean and needn't be a level. Weight in a distant band can pull a mark far out, and the centre too.", "Densities of states are of both spins, and are converged to about 5%, except beside narrow peaks and in dips. Those at the Fermi level are averaged over about 0.1 eV, so beside a steep edge they take in its tail.", "The rest of the states lies in shells that aren't named, such as most elements' outer s, or in no orbital, as between the atoms. Most metals' empty p shells aren't projected on, so their neighbours' counts and shares take in part of that weight.", "The empty d shell of Ba is projected on for the shares, and not for the counts.", "The d shell of Ba is wide enough to take in part of the neighbours' states, so its weight at the Fermi level can be too high.", "These states are calculated without spin–orbit coupling, which would split Ba 5p and Sb 5p."], "structure": {"cell": {"a": 5.37}, "sites": [["Ba", "3c", 0, 0.5, 0.5], ["Sb", "1a", 0, 0, 0], ["O", "1b", 0.5, 0.5, 0.5]], "relaxed_in": "r²SCAN+rVV10", "starting_structure": "a calculated one from the Alexandria database"}, "values": {"filled_shells": {"Ba 5p": {"electrons_per_atom": 5.9, "centre_eV": -14.7, "lower_mark_eV": -15.3, "upper_mark_eV": -14.2}, "Sb 5s": {"electrons_per_atom": 1.8, "centre_eV": -9.38, "lower_mark_eV": -9.5, "upper_mark_eV": -9.3}, "Sb 5p": {"electrons_per_atom": 4.7, "centre_eV": -2.66, "lower_mark_eV": -3.2, "upper_mark_eV": -2.2}, "O 2p": {"electrons_per_atom": 5.3, "centre_eV": -4.47, "lower_mark_eV": -5.1, "upper_mark_eV": -3.8}}, "states_at_the_fermi_level_per_eV_per_atom": 0.51, "mean_states_per_eV_per_atom_in_ranges_from_the_fermi_level": {"−1.5 to 0 eV": 0.13, "−0.3 to 0 eV": 0.41, "0 to 0.3 eV": 0.59, "0 to 1.5 eV": 0.98}, "shares_at_the_fermi_level_percent": {"Ba 5d": 91, "Sb 5p": 3, "O 2p": 1, "the rest": 5}, "states_at_the_fermi_level_per_eV_per_atom_of_its_element": {"Ba 5d": 0.78, "Sb 5s": 0.008, "Sb 5p": 0.085, "O 2p": 0.015}}, "ground_state": {"method": "r²SCAN+rVV10", "program": "our DFT code", "energy_above_hull_meV_per_atom": 29, "magnetic_order": "none"}, "notes_on_the_results": {"notes": ["Within 1.5 eV of the Fermi level the density of states, per eV and atom and averaged over about 0.1 eV, is highest (1.45) at +1.45 eV. Unaveraged, it is under 0.002, as in a gap or a very light band, from about −1.69 to −0.94 eV."]}, "run_times": {"this_property": ["Our DFT code, r²SCAN+rVV10 single point with density of states, 2 runs (5 atoms, 7×7×7 k-mesh, 12×12×12 k-mesh for the density of states): 15 to 22 s each on 4 vCPUs (AMD EPYC).", "Of these, the runs added for the analysis of the shells (methods run: r²SCAN+rVV10) used 60 vCPU-seconds.", "Of these, the runs added for the analysis of the Fermi level (methods run: r²SCAN+rVV10) used 88 vCPU-seconds.", "A calculation may also rest on runs that weren't added for it."]}}